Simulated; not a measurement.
{"formula": "BaCaZn2", "space_group": "Pmc2_1", "property": "Bader charges", "method": {"name": "r²SCAN, with Bader's analysis of the density", "program": "our DFT code", "known_error": "In our tests on over 100 crystals, our DFT code's and VASP's mean charges of an element differed by 0.01 e in the median, and by about 0.3 e at most, in perchlorates, where our DFT code's match a calculation with all the electrons."}, "notes": ["Sites are numbered by element in the order of the structure's list, and are given only where an element's atoms differ by 0.05 e or more.", "A Bader charge is not an oxidation state: in a salt it's usually smaller, and in an alloy it also counts how the atoms share the space.", "Our own script averages the atoms' charges, and gives any maximum of the density on a bond between two like atoms of a non-metal or metalloid to those atoms.", "Electrons between the atoms, as in an electride, count as an atom's unless the density has a maximum there."], "caution": "The crystal's structure or ground state is in some doubt; see the notes after the results.", "values": {"mean_charges_e": {"Ba": 1.06, "Ca": 1.26, "Zn": -1.16}, "charges_of_unlike_sites_e": {"Zn1": -1.21, "Zn2": -1.12}, "mean_basin_volumes_Å3": {"Ba": 34.6, "Ca": 20.0, "Zn": 37.1}}, "structure": {"cell": {"a": 4.428, "b": 6.805, "c": 8.547}, "sites": [["Ba", "2a", 0, 0.1175, 0], ["Ca", "2b", 0.5, 0.3988, 0.36], ["Zn", "2a", 0, 0.3728, 0.6399], ["Zn", "2b", 0.5, 0.2034, 0.6847]], "relaxed_in": "r²SCAN", "starting_structure": "a calculated one from the Alexandria database"}, "ground_state": {"method": "r²SCAN", "program": "our DFT code", "energy_above_hull_meV_per_atom": 51, "magnetic_order": "none"}, "notes_on_the_results": {"notes": ["The remaining notes are on the crystal's structure and ground state.", "No moments are counted, by the atomic spheres and the net moment, but the run that gives the ground state's energy is spin-polarised, which the real crystal may not be. Its spin density's absolute value adds up to 0.09 μB per atom. Other results here may be for a state without spin."]}, "run_times": {"this_property": ["Our DFT code, r²SCAN single point with Bader charges (8 atoms, 360 k-points, spin-polarised): 3.5 min on 16 vCPUs (Intel Xeon)."]}}